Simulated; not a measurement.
{"formula": "Cr", "space_group": "Pm-3n", "property": "surface energy and work function", "of": {"face": "(1 1 1)", "termination": "half a plane of Cr, with Cr at 0.65 Å beneath it as cut"}, "method": {"name": "r²SCAN on a slab", "program": "dft", "known_error": "In our r²SCAN tests, work functions were 0.2 eV too low on average and up to 0.7 (37 faces of 16 crystals), and five elements' mean surface energies within 21% of measurement; compounds' are untested."}, "notes": ["The slab has no spin, so any moment that Cr would take up at the face is left out.", "The surface stress is rough: in our test on one face of a metal, it went from 0.8 to 1.9 N/m with the mesh and the thickness.", "The cut leaves half of one plane on each side, and a face that ends in a whole plane can have very different values.", "The cut breaks 76.7 Cr–Cr (2.25 to 2.76 Å) bonds per nm², for the two new faces together.", "The slab is bare and stoichiometric. A learned potential (PET-OMat) chose its cut and starting positions, from which r²SCAN relaxed it. A reconstruction may have been missed, and no other thickness was tried.", "The remaining notes are on the crystal's structure and ground state.", "A real form can lie above another if it is made at high pressure or temperature. DFT can also misrank two forms, as r²SCAN puts rutile above anatase, and hcp Co above bcc."], "caution": "The crystal's structure or ground state is in some doubt; see the notes after the results.", "values": {"surface_energy_J_per_m2": 3.93, "work_function_eV": 4.26, "tensile_surface_stress_averaged_over_directions_N_per_m": 3.4, "outer_atoms_move_out_from_slab_middle_A": {"Cr": -0.2}}, "measured": ["Measured on Cr (bcc, Im-3m): mean surface energy 2.2 J/m².", "Measured on Cr (bcc, Im-3m): mean surface energy 2.32 J/m² (best value, extrapolated to 0 K).", "Measured on Cr (phase not stated): mean surface energy 2.3 J/m² (at melting point).", "Measured on Cr (Im-3m): work function 4.5 eV (in vacuum).", "Measured on Cr (phase not stated): work function 4.5 eV (thermionic).", "Measured on Cr (bcc, Im-3m): work function 4.58 eV (photoelectric)."], "structure": {"cell": {"a": 4.509}, "sites": [["Cr", "2a", 0, 0, 0], ["Cr", "6c", 0.25, 0, 0.5]], "relaxed_in": "r²SCAN", "starting_structure": "a calculated one from the Materials Project", "slab": {"atoms": 64, "thickness_A": 10.4, "surface_cell": {"a": 6.38, "b": 11.04, "gamma": 90.0}}}, "ground_state": {"method": "r²SCAN", "program": "dft", "energy_above_hull_meV_per_atom": 355, "magnetic_order": "none"}, "notes_on_the_results": {"notes": ["Another cut of this face gives 3.93 J/m², as the mean of its two sides.", "The remaining notes are on the crystal's structure and ground state.", "Another structure of this formula, a measured one (COD 5000220) in space group Im-3m, lies 355 meV per atom below the crystal."]}, "run_times": {"this_property": ["The learned potential PET-OMat, first guess at the structure, which DFT may not use (8 atoms): 8 s on 4 vCPUs (AMD EPYC).", "The learned potential PET-OMat, screening and relaxations of candidate slabs, 3 runs (at most 112 atoms): from 57 s (1 face) to 2.4 min (8 faces) on 16 vCPUs (AMD EPYC), summing to 4.3 min.", "r²SCAN relaxation in a fixed cell (24 atoms, 64 k-points, cell with vacuum, 5 steps): 71 s on 4 vCPUs (Intel Xeon 6975P-C).", "r²SCAN relaxation in a fixed cell, 3 runs (cell with vacuum): from 38 s (48 atoms, 36 k-points, 6 steps) to 11 min (64 atoms, 24 k-points, 13 steps) on 16 vCPUs, summing to 16 min.", "r²SCAN single point, 4 runs: from 12 s (8 atoms, 2,160 k-points) to 1.8 min (16 atoms, 1,125 k-points) on 4 vCPUs, summing to 4.4 min.", "r²SCAN single point, 4 runs: from 8 s (16 atoms, 1,215 k-points) to 73 s (64 atoms, 60 k-points, cell with vacuum) on 16 vCPUs, summing to 2.5 min.", "r²SCAN single point (64 atoms, 45 k-points, cell with vacuum): 6 s on one H100 GPU.", "r²SCAN relaxation in a fixed cell, 3 runs (cell with vacuum): from 55 s (32 atoms, 48 k-points, 11 steps) to 2.6 min (64 atoms, 25 k-points, 13 steps) on 16 vCPUs (AMD EPYC), summing to 4.5 min.", "r²SCAN single point, 4 runs: from 22 s (32 atoms, 81 k-points, cell with vacuum) to 98 s (64 atoms, 49 k-points, cell with vacuum) on 16 vCPUs (AMD EPYC), summing to 3.2 min.", "r²SCAN single point (8 atoms, 2,025 k-points): 48 s on 4 vCPUs (AMD EPYC).", "Together these used 8.6 vCPU-hours and 6 s of an H100.", "These runs were for 7 cuts of its faces together."]}}